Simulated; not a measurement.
{"formula": "CsTl3Br8", "space_group": "P-3m1", "property": "electric field gradients and quadrupole couplings", "method": {"name": "r²SCAN+rVV10", "program": "dft", "known_error": "In our tests on 74 crystals, 83 quadrupole couplings of various elements lay typically 10% from the measured ones, and within 25% four times in five, though small ones can be far off."}, "notes": ["The gradients are for atoms at rest. Vzz is the tensor's principal value of largest size. A coupling is the size of eQVzz/h, for the isotope's tabulated quadrupole moment Q (Stone, IAEA, INDC(NDS)-0833, 2021). A site's number counts its element's sites in the structure's order.", "Spin–orbit coupling is left out, which can move the gradients at and beside Tl. In our tests it moved some heavy elements' by next to nothing, and Bi's in Bi₂Se₃ by over half.", "We haven't compared a gradient at Tl1 and Tl2 with measurement, so the known error doesn't cover it.", "The remaining notes are on the crystal's structure and ground state.", "The gap of a halide in r²SCAN+rVV10 is typically 25 to 35% too narrow, by our tests."], "values": {"sites": {"Cs": {"Vzz_1e21_V_per_m2": -7.46, "asymmetry": 0.0, "isotope": "133Cs", "quadrupole_coupling_size_MHz": 0.619, "highest_NQR_line_MHz": 0.133}, "Tl1": {"Vzz_1e21_V_per_m2": -6.8, "asymmetry": 0.0}, "Tl2": {"Vzz_1e21_V_per_m2": -7.75, "asymmetry": 0.0}, "Br1": {"Vzz_1e21_V_per_m2": 48.9, "asymmetry": 0.0, "Vzz_axis": "along c (towards a neighbouring Tl)", "isotope": "79Br", "quadrupole_coupling_size_MHz": 365, "highest_NQR_line_MHz": 183}, "Br2": {"Vzz_1e21_V_per_m2": 43.8, "asymmetry": 0.14, "Vzz_axis": "towards a neighbouring Tl", "isotope": "79Br", "quadrupole_coupling_size_MHz": 327, "highest_NQR_line_MHz": 164}}}, "structure": {"cell": {"a": 7.957, "c": 10.608}, "sites": [["Cs", "1a", 0, 0, 0], ["Tl", "1b", 0, 0, 0.5], ["Tl", "2d", "1/3", "2/3", 0.1851], ["Br", "2d", "1/3", "2/3", 0.9433], ["Br", "6i", 0.1582, 0.8418, 0.2757]], "relaxed_in": "r²SCAN+rVV10", "starting_structure": "a calculated one from the Alexandria database"}, "ground_state": {"method": "r²SCAN+rVV10", "program": "dft", "energy_above_hull_meV_per_atom": 91, "magnetic_order": "none"}, "notes_on_the_results": {"notes": ["By Löwdin's projections, Br1's p orbital along the axis of Vzz holds 1.50 electrons, and the two across it 1.92 each on average; Br2's p orbital along the axis of Vzz holds 1.52 electrons, and the two across it 1.90 each on average. These counts move charge from anions to cations, so they compare only between sites with like neighbours, and to about 0.03 electron. In our tests such counts followed large changes of a gradient, but not always those of about 10%."]}, "run_times": {"this_property": ["r²SCAN+rVV10 single point with electric field gradients (12 atoms, 100 k-points): 33 s on 4 vCPUs (Intel Xeon).", "r²SCAN+rVV10 single point (12 atoms, 100 k-points): 43 s on 4 vCPUs (Intel Xeon).", "Together these used 5.1 vCPU-minutes."]}}